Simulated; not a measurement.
{"formula": "Cr2VS4", "space_group": "C2/m", "property": "band gap", "method": {"name": "HSE06, without phonons or spin–orbit coupling", "program": "dft", "known_error": "In our tests on 44 magnetic insulators of 3d metals, HSE06 missed the measured gap, mostly an edge of absorption, by 0.7 eV on average, and was usually too wide."}, "notes": ["Whether the gap is direct is judged in the zone of the magnetic cell, which is twice as large as the crystal's primitive cell and folds its bands.", "HSE06 can open a false gap in a magnetic chalcogenide, pnictide or intermetallic compound of V, Cr, Fe, Co or Ni that is really a metal, or make a real gap far too wide: in one of our tests three times the measured one.", "The remaining notes are on the crystal's structure and ground state.", "r²SCAN can choose the wrong magnetic order, or give one to a crystal that really has none."], "caution": "The crystal's structure or ground state is in some doubt; see the notes after the results.", "structure": {"cell": {"a": 12.825, "b": 3.415, "c": 6.045, "beta": 117.54}, "sites": [["Cr", "4i", 0.2569, 0, 0.2724], ["V", "2a", 0, 0, 0], ["S", "4i", 0.128, 0, 0.4556], ["S", "4i", 0.3661, 0, 0.0309]], "relaxed_in": "r²SCAN", "starting_structure": "a calculated one from the Alexandria database"}, "values": {"band_gap_eV": 1.66, "gap_type": "indirect, but nearly direct", "least_direct_gap_eV": 1.68}, "ground_state": {"method": "r²SCAN", "program": "dft", "energy_above_hull_meV_per_atom": 0, "band_gap_eV": 0.69, "magnetic_order": "antiferromagnetic"}, "notes_on_the_results": {"notes": ["The remaining notes are on the crystal's structure and ground state.", "Learned potentials relaxed some other structures of this formula and put them higher, and DFT didn't calculate them, so one may still be lower.", "In its magnetic order, a distortion strains the crystal by up to 0.3% and shifts atoms by up to 0.04 Å, which is averaged out in the structure that is given."]}, "run_times": {"this_property": ["HSE06 single point with band energies (14 atoms, 36 k-points, bands at 10 k-points, spin-polarised): 42 s on 16 vCPUs (AMD EPYC)."]}}